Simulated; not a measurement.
{"formula": "La2Ni2Zn15", "space_group": "R-3m", "property": "relaxed structure and formation energy", "method": {"name": "r²SCAN", "program": "dft", "known_error": "On alloys and other crystals with few anions or none in our tests, it missed measured formation enthalpies by 0.05 eV per atom and volumes by 1.5% on average. Its competing phases and elements may have used any of our builds. Put on one zero, their energies agreed within 0.13 meV per atom in nine of ten, but about one magnetic run in fifty ended in another state."}, "notes": ["A learned potential took the relaxation's first steps, and DFT finished it. No distortion of lower symmetry was looked for, except any that an order of spins or orbitals brings, so the crystal may be unstable against one.", "The hull is built from a list of measured and predicted phases of these elements, in the same method. Most of those were relaxed by a learned potential and then loosely by DFT, which in a few left the potential's cell as it was.", "In our tests the cohesive energies of 22 transition metals missed by 0.4 eV per atom on average, and a compound carries its elements' errors in proportion.", "The states at the Fermi level are averaged over about 0.1 eV.", "A label such as Zn1 counts that element's sites, in the structure's order.", "The formation energy is relative to double hcp La, ferromagnetic fcc Ni and hcp Zn.", "Our list of phases has no other structure of this formula, so none was compared."], "structure": {"cell": {"a": 8.93, "c": 13.062}, "sites": [["La", "6c", 0, 0, 0.3364], ["Ni", "6c", 0, 0, 0.1018], ["Zn", "9d", 0.5, 0, 0.5], ["Zn", "18f", 0.2774, 0, 0], ["Zn", "18h", 0.1651, 0.8349, 0.1784]], "relaxed_in": "r²SCAN", "before_relaxation": {"source": "a calculated one from the Alexandria database", "space_group": "R-3m", "cell": {"a": 9.029, "c": 13.27}, "sites": [["La", "6c", 0, 0, 0.3358], ["Ni", "6c", 0, 0, 0.1019], ["Zn", "9d", 0.5, 0, 0.5], ["Zn", "18f", 0.2788, 0, 0], ["Zn", "18h", 0.1653, 0.8347, 0.1801]]}}, "values": {"formation_energy_eV_per_atom": -0.275, "energy_above_hull_meV_per_atom": 49, "cohesive_energy_eV_per_atom": 2.34, "band_gap_eV": 0.0, "states_at_fermi_level_per_eV_per_atom": 0.42, "unenhanced_sommerfeld_coefficient_mJ_per_K2_per_mol_of_atoms": 0.98, "density_g_per_cm3": 7.6, "volume_Å3_per_atom": 15.83, "magnetic_order": "none", "dimensions_of_bonding": 3, "is_polar": false, "nearest_neighbours_Å": {"Zn–Zn": 2.48, "Ni–Ni": 2.66, "La–Ni": 3.06}, "neighbours": {"La": "1 Ni at 3.06 Å and 18 Zn at 3.26 to 3.47 Å", "Ni": "1 Ni at 2.66 Å, 12 Zn (3 at 2.71, 3 at 2.74 and 6 at 2.81 Å) and 1 La at 3.06 Å", "Zn1": "8 Zn (4 at 2.54 and 4 at 2.57 Å), 2 Ni at 2.71 Å and 2 La at 3.40 Å [icosahedron]", "Zn2": "8 Zn at 2.48 to 2.84 Å, 2 Ni at 2.81 Å and 2 La at 3.26 Å [distorted icosahedron]", "Zn3": "8 Zn at 2.57 to 2.84 Å, 1 Ni at 2.74 Å and 3 La (1 at 3.27, 1 at 3.28 and 1 at 3.47 Å) [distorted icosahedron]"}, "lowest_mixture_of_other_formulas": [{"formula": "LaNi2Zn9", "space_group": "I4_1/amd", "share_of_atoms": 0.517, "formation_energy_eV_per_atom": -0.315, "structure_is_from": "Alexandria"}, {"formula": "LaNiZn12", "space_group": "Fm-3c", "share_of_atoms": 0.268, "formation_energy_eV_per_atom": -0.299, "structure_is_by_analogy": true}, {"formula": "LaZn4", "space_group": "Cmcm", "share_of_atoms": 0.215, "formation_energy_eV_per_atom": -0.372, "structure_is_from": "the Materials Project"}], "energy_above_that_mixture_meV_per_atom": 49}, "notes_on_the_results": {"notes": ["The relaxed crystal is itself among the listed phases, one from Alexandria.", "No lower state came from starting with parallel or opposed spins."]}, "run_times": {"relaxation_and_ground_state": ["The learned potential PET-OMat, first guess at the structure, which DFT may not use (19 atoms): 12 s on 4 vCPUs (AMD EPYC).", "r²SCAN single point, 3 runs (19 atoms): from 16 s (112 k-points, light settings) to 38 s (32 k-points, spin-polarised) on 4 vCPUs (Intel Xeon), summing to 82 s.", "r²SCAN single point, 8 runs: from 6 s (19 atoms, 112 k-points, spin-polarised, light settings) to 21 s (38 atoms, 64 k-points, spin-polarised, light settings) on 16 vCPUs, summing to 1.8 min.", "r²SCAN relaxation (19 atoms, 175 k-points, 5 steps): 19 s on 16 vCPUs (AMD EPYC).", "r²SCAN single point with band energies (19 atoms, 175 k-points, bands at 98 k-points): 34 s on 16 vCPUs (Intel Xeon).", "Together these used 49 vCPU-minutes."]}}